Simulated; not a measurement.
{"formula": "GaTeBr", "space_group": "Cmc2_1", "property": "refractive index and optical absorption", "method": {"name": "r²SCAN+rVV10 by independent particles, moved to HSE06's gap, without excitons, local fields, phonons or spin–orbit coupling", "program": "dft", "known_error": "In our tests on 54 crystals with direct gaps over 1.2 eV, it missed the refractive index measured below the gap by 3% on average, while Abbe numbers were about a quarter too high, and absorption near the edge was often only half the measured."}, "notes": ["Local fields would lower the index and the absorption most for light polarised perpendicular to its layers. In our tests on four layered semiconductors, that index less the one within the layers was 0.2 to 0.6 too high, so a large birefringence may be half the real one, and a small one many times too small or of the wrong sign. If p, d or f levels of Te form a band edge, spin–orbit coupling mixes them, which can shrink the spread between polarisations.", "The onsets share the error of HSE06's gap. In our tests on 150 semiconductors to which it gave 1 to 4 eV, HSE06 missed the measured gap by 0.3 eV on average, and was up to about 1 eV too narrow in ionic ones.", "The remaining notes are on the crystal's structure and ground state.", "The gap in r²SCAN+rVV10 is typically 20 to 30% too narrow, by our tests.", "With spin–orbit coupling a gap in r²SCAN+rVV10 is usually too narrow, so it needn't be nearer the real one than the gap without."], "caution": "Some of these results are doubtful; see the notes after them.", "values": {"refractive_index_at_long_wavelengths": 2.49, "electronic_permittivity": 6.19, "refractive_index_at_589_nm": 2.69, "refractive_index_at_589_nm_by_polarisation": {"along a": 2.83, "along b": 2.52, "along c": 2.72}, "birefringence_at_long_wavelengths": 0.197, "birefringence_at_589_nm": 0.308, "abbe_number": 8.8, "onset_of_direct_absorption_at_1_per_μm_eV": 3.03, "onset_above_band_gap_eV": 0.11, "onset_of_direct_absorption_at_10_per_μm_eV": 3.37, "direct_absorption_at_589_nm_per_μm": 0, "efficiency_of_an_ideal_solar_cell_0.5_μm_thick_by_direct_absorption_percent": 4.0}, "structure": {"cell": {"a": 4.091, "b": 15.188, "c": 5.965}, "sites": [["Ga", "4a", 0, 0.1909, 0], ["Te", "4a", 0, 0.3391, 0.2284], ["Br", "4a", 0, 0.0721, 0.2481]], "relaxed_in": "r²SCAN+rVV10", "starting_structure": "a calculated one from the Alexandria database"}, "ground_state": {"method": "r²SCAN+rVV10", "program": "dft", "energy_above_hull_meV_per_atom": 0, "magnetic_order": "none"}, "notes_on_the_results": {"notes": ["Every transition is moved up by 0.46 eV, which makes the least direct gap 3.01 eV, as in HSE06. The band gap in HSE06 is 2.93 eV, and without phonons nothing is absorbed between the two.", "The transition across r²SCAN+rVV10's least direct gap, at Γ, is allowed: its Kane energy 2|p|²/m is 5.88 eV, as a mean over polarisations (18 along a, 0.00 along b and 0.00 along c). Another strong transition lies only 0.10 eV higher, and isn't counted.", "Some polarisation reaches 1 per μm at 3.01 eV, and at 3.22 eV all of them do, a spread of 0.21 eV. By axis, it is first reached at 3.01 eV along a, 3.22 eV along b and 3.12 eV along c.", "Up to 10 eV, the mean ε₂, smoothed by 0.1 eV, has peaks of 11 at 4.0 eV, 11 at 5.6 eV, 7.1 at 7.1 eV and 3.3 at 9.6 eV.", "Sunlight (AM1.5G) offers 2.3 mA/cm² above the band gap of 2.93 eV, of which a film 500 nm thick on a mirror, with no reflection at its front, absorbs 1.7 by direct transitions. With only the radiative loss of a perfect absorber with that gap, a film's efficiency would be 4.0%.", "Spin–orbit coupling, which is left out, narrows the least direct gap by 0.28 eV, and may move the onsets by as much. The Abbe number would be lower, with the edge so near to blue light.", "The remaining notes are on the crystal's structure and ground state.", "The crystal's relaxation moved far from the starting structure.", "The crystal's relaxation began in space group P1 with 6 atoms in the primitive cell, and ended within 0.03 Å of the higher symmetry of space group Cmc2_1."]}, "run_times": {"this_property": ["HSE06 single point with band energies (6 atoms, 48 k-points, bands at 3 k-points): 22 s on 16 vCPUs (Intel Xeon).", "r²SCAN+rVV10 single point with independent-particle optics (6 atoms, 90 k-points, 45-point k-mesh for the optics, 69 bands, k·p interpolation between the k-points): 84 s on 4 vCPUs (Intel Xeon).", "r²SCAN+rVV10 single point with independent-particle optics (6 atoms, 90 k-points, 1 k-point for the optics, 15 empty bands): 59 s on 4 vCPUs (Intel Xeon).", "Together these used 15 vCPU-minutes."]}}